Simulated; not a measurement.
{"formula": "La2AuAl7", "space_group": "P4mm", "property": "optical response and colour of a metal", "method": {"name": "r²SCAN", "program": "dft", "known_error": "In our tests on 21 metals, its reflectance near 633 nm missed the measured one by 4 percentage points in the median, but by 19 to 28 in copper, TiN and AuAl₂, and in an earlier test by 38 in VN."}, "notes": ["The spectrum is that of independent particles, without local fields or spin–orbit coupling. The free electrons' damping isn't calculated, but taken as 0.1 eV. The transitions between bands are smeared by 0.1 eV, and their lifetimes, which would smooth peaks and dips, are left out.", "A reflectance is a flat surface's at normal incidence, and the colour is that of its mirror reflection in daylight. They and ε are means over polarisations. The film is free-standing and has that mean ε, and the sunlight is AM1.5G. The sphere is far smaller than the wavelength, and a value for a range is a mean over photon energy. The dip is the lowest clear local minimum from 390 to 750 nm, and its place is only rough.", "r²SCAN misplaces the f levels of La, so the transitions from or to them are unreliable.", "The lowest plasmon is taken as the first energy at which ε₁ rises through zero with an ε₂ under 2, or under 5 if that zero is sharp. The strongest peak of energy loss can lie far higher. Over 8 eV ε₁ often grazes zero, so the plasmon can be many eV wide, and another zero could have counted. Its energy hasn't been tested against measurement."], "values": {"unscreened_plasma_energy_of_free_electrons_eV": 2.64, "least_unscreened_plasma_energy_over_polarisations_eV": 2.17, "polarisation_of_plasmon_and_onset": "across c", "lowest_plasmon_eV": 13.34, "interband_onset_eV": null, "reflectance_percent": {"450 nm": 59, "550 nm": 60, "633 nm": 61, "650 nm": 61}, "permittivity_at_633_nm": {"ε1": -3.0, "ε2": 27}, "dip_in_reflectance": {"wavelength_nm": 480, "reflectance_percent": 57}, "interband_ε2": {"0.5 eV": 92, "0.75 eV": 57, "1 eV": 52, "1.25 eV": 39, "1.5 eV": 32, "2 eV": 27, "3 eV": 18, "5 eV": 6.9}, "plasmonic_quality_−ε1/ε2_at_633_nm": 0.11, "colour_CIELAB": {"L*": 82, "a*": 1, "b*": 1, "C*": 2}, "sunlight_absorbed_by_an_opaque_piece_percent": 37, "daylight_through_a_10_nm_film_percent": 18, "width_of_hyperbolic_range_eV": 0.0, "absorption_of_a_small_sphere_in_water_um2_per_um3": {"400 to 700 nm": 12, "700 to 1350 nm": 4.1}, "mean_interband_ε2_from_800_to_2500_nm": 50}, "structure": {"cell": {"a": 4.366, "c": 11.027}, "sites": [["La", "1a", 0, 0, 0], ["La", "1b", 0.5, 0.5, 0.4948], ["Au", "1a", 0, 0, 0.6231], ["Al", "1a", 0, 0, 0.396], ["Al", "1b", 0.5, 0.5, 0.1187], ["Al", "1b", 0.5, 0.5, 0.8874], ["Al", "2c", 0.5, 0, 0.2543], ["Al", "2c", 0.5, 0, 0.7467]], "relaxed_in": "r²SCAN", "starting_structure": "a guess, made by putting other elements into another crystal's structure, and relaxing or resizing it with learned potentials"}, "ground_state": {"method": "r²SCAN", "program": "dft", "energy_above_hull_meV_per_atom": 0, "magnetic_order": "none"}, "notes_on_the_results": {"notes": ["The free electrons' plasma energy is 2.64 eV (2.8 across c and 2.2 along c). The plasmon is given for light polarised across c, where the crystal conducts best. With the transitions between bands, the lowest plasmon lies at 13.34 eV, where that polarisation's ε₁ rises through zero and ε₂, with the free electrons' part, is 0.34.", "For light polarised across c, the ε₂ of the transitions between bands is already over 1 at 0.3 eV, the lowest energy that is looked at, so no onset is given. A clear window, in which it stays under 1 just above the plasmon, is looked for only where the plasmon lies under 5 eV.", "At 633 nm, depending on the polarisation, it reflects 61% across c and 59% along c, a contrast of 2 points.", "The absorption of a small sphere of it in water has no strong, clear peak between 0.5 and 5 eV, but rises to 73 μm² per μm³ by 5 eV. The sphere's plasmon needs ε₁ near −3.5 and a small ε₂.", "From 0.3 eV, the lowest energy that is looked at, to 1.11 eV, ε₁ is negative for one polarisation and positive for another, and that is the widest of several such stretches. But to count as hyperbolic it has to be larger in size than ε₂ in both, and no such range is 0.05 eV wide. Within that stretch it comes nearest at 0.43 eV, where ε is −35 + 141i across c and 21 + 89i along c."]}, "run_times": {"this_property": ["r²SCAN single point with independent-particle optics (10 atoms, 294 k-points, 147-point k-mesh for the optics, 118 bands, k·p interpolation between the k-points): 58 s on 4 vCPUs (AMD EPYC)."]}}